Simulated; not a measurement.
{"material": "amorphous Ti₇₁Ta₂₉ oxide", "family": "optical oxide films and glasses", "design": {"base": "Ti", "second": "Ta", "second_percent": 29, "third": null, "third_percent": 0, "fourth": null, "fourth_percent": 0}, "nominal_atomic_percent": {"O": 68.2, "Ta": 9.22, "Ti": 22.58}, "method": "One cell of this glass, which learned potentials quenched from the melt and DFT then relaxed. One cell's values scatter about the glass's. Springs kept the hot anions from pairing. So fast a quench leaves more disorder than a real glass has, and the composition may really crystallise or unmix. VASP then calculated the cells in r²SCAN+rVV10 at one k-point, without spin. A cell counts as relaxed if no force is over 0.15 eV/Å. A learned potential proposes how the ions follow a strain or a field, and directions in which it slides are pinned. That can leave one cell's modulus a fifth too high. The moduli are Voigt's averages, an upper bound. Neighbours are counted within 1.32 times the cation's usual distance to its three nearest anions, and their means are over the cations. The mean bond length averages each kind of bond's median. The formation energy is from the elements' crystals and molecules, whose runs had their own cutoff and k-meshes, with no correction. The electrons' responses are plain r²SCAN's. The spectrum is of independent electrons on a finer mesh, with the empty bands raised by HSE06's shift. Tauc's line is fitted where α is 30,000 to 200,000 per cm, and no gap is given where it ends well below the cells' lowest transitions. The index is at 633 nm, from ε∞ in a finite field, with that spectrum's dispersion.", "check_against_measurements": {"summary": "Against measurements on dense films and bulk glasses of oxides and oxynitrides, this method's mean error, and its root-mean-square error in a change, were: density 1% low and 5% (45 cases); Young's modulus 18% low and 21% (29 cases); index 1% high and 3% (34 cases); dielectric constant κ 3% low and 37% (76 cases); Tauc gap 13% low and 23% (31 cases, and 1 with no value). Over amorphous materials of all sorts, they were 1% high and 2% for 50 bond lengths, and 1% high and 13% for 53 coordination numbers. No formation energy or thermal conductivity was compared.", "properties": {"density": {"bar": "met", "least_change_taken_as_resolved": "12%"}, "Young's modulus": {"bar": "missed, with an error in a change of 21% (23% among films), against a bar of 11% and 64% for predicting no change", "least_change_taken_as_resolved": "26%"}, "refractive index": {"bar": "missed, with an error in a change of 4.1% among films, against a bar of 3.5% and 19% for predicting no change", "least_change_taken_as_resolved": "7%"}, "dielectric constant κ": {"bar": "missed, with an error in a change of 37% (45% among films), against a bar of 15% and 90% for predicting no change", "least_change_taken_as_resolved": "57%"}, "Tauc gap": {"bar": "missed, with an error in a change of 23%, against a bar of 9% and 39% for predicting no change", "least_change_taken_as_resolved": "26%"}, "mean bond length": {"bar": "missed, with an error in a change of 2.7% among films, against a bar of 2% and 22% for predicting no change", "least_change_taken_as_resolved": "4%"}, "mean coordination number": {"bar": "missed, with an error in a change of 13% (15% among films), against a bar of 10% and 69% for predicting no change", "least_change_taken_as_resolved": "17%"}}}, "atoms_in_the_cell": {"O": 71, "Ta": 10, "Ti": 23}, "density_g_per_cm3": 5.288, "youngs_modulus_gpa": 84.198, "mean_coordination": 5.576, "mean_bond_length_angstrom": 1.943, "formation_energy_ev_per_atom": -3.182, "static_dielectric_constant": 28.315, "refractive_index": 2.303, "tauc_gap_ev": 4.178, "bulk_modulus_gpa": 84.777, "shear_modulus_gpa": 31.547, "electronic_dielectric_constant": 5.012, "hse06_gap_between_levels_at_gamma_ev": 4.163, "failures": [], "structure_from_the_learned_potential": {"cubic_cell_side_angstrom": 10.864, "positions_angstrom": {"O": [[2.094, 8.882, 1.553], [7.787, 10.847, 4.224], [1.033, 2.937, 3.169], [5.273, 5.002, 2.82], [2.924, 6.582, 2.175], [5.396, 7.849, 8.533], [3.135, 4.132, 1.125], [2.786, 0.851, 5.256], [0.469, 6.49, 7.565], [3.657, 4.678, 7.96], [1.953, 5.078, 4.269], [8.032, 2.137, 9.334], [4.058, 10.192, 2.568], [1.433, 0.641, 1.794], [3.484, 2.469, 3.31], [3.73, 1.368, 1.106], [7.194, 8.684, 3.018], [3.364, 2.733, 9.65], [0.158, 0.314, 5.164], [3.19, 7.187, 7.608], [9.8, 9.283, 9.08], [0.965, 8.68, 6.081], [9.574, 4.389, 7.507], [3.091, 1.363, 7.715], [5.766, 1.447, 10.141], [3.724, 3.335, 5.857], [9.093, 8.949, 5.444], [9.061, 2.628, 1.071], [6.227, 1.493, 2.083], [1.653, 8.804, 9.343], [7.51, 0.76, 6.698], [0.358, 6.896, 2.259], [4.362, 9.996, 10.537], [3.067, 6.266, 10.07], [9.876, 1.893, 7.315], [0.192, 6.513, 10.012], [6.875, 8.732, 10.78], [8.399, 6.193, 10.288], [10.405, 1.086, 9.827], [2.207, 0.286, 10.126], [0.678, 2.634, 0.566], [3.572, 7.976, 4.408], [3.526, 9.748, 6.487], [5.143, 7.573, 1.733], [8.401, 0.317, 0.56], [7.363, 10.317, 9.08], [10.441, 9.363, 3.172], [10.138, 4.249, 4.495], [5.103, 0.002, 8.172], [10.461, 6.664, 4.818], [8.905, 7.063, 7.514], [9.894, 1.112, 2.766], [6.128, 5.017, 8.13], [4.932, 6.054, 5.979], [5.989, 8.679, 5.838], [7.435, 6.54, 4.629], [5.403, 5.786, 10.642], [10.734, 10.055, 0.426], [8.978, 2.228, 4.872], [9.037, 8.313, 1.014], [0.926, 3.384, 8.745], [9.606, 4.198, 9.993], [5.36, 1.045, 4.766], [5.614, 2.352, 7.311], [0.88, 0.076, 7.759], [7.613, 6.041, 1.94], [7.903, 3.74, 2.959], [1.161, 3.119, 6.153], [6.988, 3.786, 0.423], [10.1, 4.683, 2.064], [6.549, 3.814, 5.182]], "Ta": [[5.299, 4.154, 6.601], [4.733, 6.08, 8.917], [1.712, 7.041, 8.962], [9.64, 5.907, 8.804], [4.304, 7.856, 6.114], [2.194, 2.545, 1.654], [4.268, 5.608, 1.358], [1.576, 10.439, 6.162], [8.626, 4.719, 0.75], [7.189, 1.894, 0.47]], "Ti": [[2.509, 3.168, 8.029], [7.468, 8.351, 4.796], [3.632, 8.235, 2.59], [5.688, 9.444, 9.438], [6.887, 5.033, 3.708], [6.839, 1.155, 8.368], [0.003, 8.522, 1.694], [10.491, 1.108, 0.92], [7.268, 1.449, 5.117], [8.64, 9.594, 10.476], [10.151, 3.268, 6.165], [2.783, 10.506, 0.928], [9.628, 3.024, 3.115], [10.278, 7.628, 6.26], [10.023, 2.645, 8.932], [0.441, 10.274, 9.4], [7.185, 7.77, 1.505], [4.659, 1.066, 2.927], [9.655, 10.674, 4.127], [3.872, 1.035, 9.517], [2.271, 3.352, 4.668], [0.312, 5.577, 3.542], [4.268, 0.732, 6.362]]}}, "structure_relaxed_by_dft": {"cubic_cell_side_angstrom": 10.831, "positions_angstrom": {"O": [[2.071, 8.838, 1.552], [7.823, 0.06, 4.139], [1.011, 2.953, 3.124], [5.237, 4.943, 2.787], [2.903, 6.525, 2.17], [5.433, 7.821, 8.459], [3.175, 4.079, 1.041], [2.827, 0.853, 5.16], [0.499, 6.479, 7.566], [3.625, 4.661, 7.959], [2.001, 5.012, 4.283], [7.965, 2.131, 9.307], [4.047, 10.128, 2.546], [1.429, 0.637, 1.77], [3.473, 2.477, 3.261], [3.715, 1.335, 1.071], [7.19, 8.591, 3.123], [3.365, 2.659, 9.53], [0.233, 0.331, 5.133], [3.212, 7.152, 7.635], [9.761, 9.146, 9.122], [1.044, 8.741, 6.145], [9.531, 4.44, 7.426], [2.926, 1.211, 7.629], [5.721, 1.393, 10.101], [3.669, 3.211, 5.921], [9.111, 8.941, 5.416], [9.027, 2.63, 1.046], [6.192, 1.475, 2.066], [1.648, 8.747, 9.342], [7.47, 0.775, 6.638], [0.37, 6.841, 2.218], [4.31, 9.929, 10.47], [3.122, 6.246, 10.115], [9.769, 1.92, 7.286], [0.208, 6.449, 10.02], [6.824, 8.71, 10.798], [8.379, 6.219, 10.239], [10.307, 1.045, 9.807], [2.153, 0.269, 10.086], [0.666, 2.624, 0.515], [3.526, 7.927, 4.417], [3.554, 9.734, 6.447], [5.125, 7.535, 1.775], [8.353, 0.314, 0.587], [7.341, 10.273, 9.052], [10.475, 9.309, 3.179], [10.099, 4.287, 4.465], [5.081, 10.818, 8.125], [10.594, 6.702, 4.801], [8.91, 7.088, 7.426], [9.888, 1.119, 2.764], [6.116, 4.938, 8.109], [4.876, 5.997, 5.948], [5.993, 8.577, 5.825], [7.49, 6.39, 4.669], [5.467, 5.834, 10.607], [10.659, 10.019, 0.449], [8.991, 2.254, 4.859], [8.98, 8.281, 1.082], [0.912, 3.327, 8.668], [9.548, 4.204, 9.904], [5.365, 1.057, 4.716], [5.504, 2.293, 7.307], [0.675, 0.088, 7.76], [7.579, 5.999, 1.95], [7.849, 3.655, 2.977], [1.136, 3.039, 6.101], [6.944, 3.782, 0.435], [10.037, 4.677, 2.045], [6.485, 3.733, 5.17]], "Ta": [[5.234, 4.174, 6.568], [4.755, 6.06, 8.887], [1.731, 6.977, 9.0], [9.616, 5.924, 8.746], [4.267, 7.878, 6.124], [2.184, 2.532, 1.597], [4.262, 5.591, 1.306], [1.631, 10.527, 6.237], [8.59, 4.719, 0.715], [7.152, 1.881, 0.441]], "Ti": [[2.482, 3.108, 7.937], [7.504, 8.183, 4.861], [3.594, 8.174, 2.602], [5.7, 9.39, 9.416], [6.844, 4.956, 3.685], [6.796, 1.137, 8.304], [0.004, 8.47, 1.684], [10.441, 1.095, 0.927], [7.267, 1.481, 5.043], [8.606, 9.546, 10.479], [10.111, 3.289, 6.13], [2.778, 10.441, 0.92], [9.603, 3.014, 3.09], [10.351, 7.654, 6.248], [9.955, 2.606, 8.916], [0.429, 10.21, 9.381], [7.157, 7.738, 1.559], [4.636, 1.04, 2.886], [9.676, 10.6, 4.145], [3.834, 0.952, 9.446], [2.265, 3.268, 4.616], [0.37, 5.543, 3.526], [4.308, 0.836, 6.316]]}}, "run_times": ["melt and quench on the learned potential PET-MAD-S 1.6 (with VASP's single points, to correct its pressure), 4 runs (97 to 104 atoms): 7,814 to 9,356 s each on 4 vCPUs (AMD EPYC).", "r²SCAN+rVV10 relaxation in VASP, 6 runs (97 to 104 atoms): 406 to 6,473 s each on 16 vCPUs (AMD EPYC, Intel Xeon).", "r²SCAN response to a field in VASP, 4 runs (97 to 104 atoms): 1,071 to 2,686 s each on 16 vCPUs (AMD EPYC, Intel Xeon).", "r²SCAN+rVV10 force constants in VASP, 4 runs (97 to 104 atoms): 723 to 1,175 s each on 16 vCPUs (AMD EPYC, Intel Xeon).", "r²SCAN+rVV10 elastic constants in VASP, 6 runs (97 to 104 atoms): 631 to 3,442 s each on 16 vCPUs (AMD EPYC, Intel Xeon).", "HSE06 levels in VASP, 4 runs (97 to 104 atoms): 203 to 495 s each on 16 vCPUs (AMD EPYC, Intel Xeon).", "r²SCAN optical spectrum in VASP, 4 runs (97 to 104 atoms): 633 to 1,307 s each on 16 vCPUs (AMD EPYC, Intel Xeon).", "melt and quench on the learned potential PET-MAD-S 1.6, 2 runs (97 to 104 atoms): 4,672 to 5,036 s each on 4 vCPUs (Intel Xeon)."]}